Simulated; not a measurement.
{"material": "amorphous Al₀.₉Sr₀.₁O₁.₄₅ on 4H-SiC", "family": "amorphous insulators on GaN and silicon carbide", "design": {"channel": "4H-SiC", "host": "Al", "guest": "Sr", "share": 0.1, "nitrogen": 0}, "what": "one cell of amorphous Al₀.₉Sr₀.₁O₁.₄₅", "formula": "Al44Sr5O71", "method": "Quenched from the melt with the learned potential PET-MAD, which also gave the vibrations, and relaxed with its cell in r²SCAN (our DFT code). The gap with vibrations is from one snapshot, so its difference from the gap at rest is noisy. A gap is at Γ. It passes over one filled level for every 20 anions, and up to as many empty ones that are spread over fewer than ten atoms. Our DFT code is version 0.2.0, and VASP is version 6.6.1, in our patched build r10. PET-MAD gives forces in two ways, as the gradient of its energy and by a quicker direct prediction, which needn't agree with it. This cell was quenched with the gradient, and the glasses in the method's own check against measurements with the direct forces. The optical permittivity is from r²SCAN in VASP.", "check_against_measurements": {"summary": "Barriers for holes were compared with 18 photoemission values from three groups, mostly of simple oxides on GaN. A change of insulator within one group's values was 0.63 eV off, against 1.03 eV for predicting no change, but among the metal oxides alone it was hardly better than predicting no change. Barriers for electrons failed the same check (1.6 eV off, no better than no change), and oxynitrides, the interface's own dipole and the other properties are unchecked.", "properties": {"barrier for holes": {"bar": "missed, with an error in a change of 0.63 eV, where 0.5 was allowed and predicting no change gives 1.03", "least_change_taken_as_resolved": "0.65 eV"}}, "failed": {"barrier for electrons": "an error in a change of 1.63 eV, against a bar of 0.50 and 1.60 for predicting no change"}}, "known_limit": "Against 12 measured cases on GaN and SiC, ten of this method's conduction edges were within about 0.8 eV, as often high as low. MgO's was about 3 eV too low, and that of an oxide of Al and Ti 1.5 eV too high. So a change in the barrier for electrons between insulators was no better than predicting none.", "caveats": ["By our own rule, a cell is partly crystallised if its cations' strongest Bragg peak is over half a perfect crystal's. Glassy ones have 0.15 to 0.4 of it, and some lie between.", "The hybrid's gaps of these glasses can miss those of real films by about 2 eV either way. Silica's is 9.9 eV against a measured 8.9 (Afanas'ev and Stesmans, 2000), and MgO's barriers on GaN are 2.3 eV for holes and 0.1 for electrons, against a measured 1.2 and 2.8 (Supardan and colleagues, 2019)."], "quench_ps": 13.8, "partly_crystallised": false, "density_g_cm3": 3.072, "optical_permittivity_zz": 2.651, "gap_ev": {"r2scan": 4.473, "hse06": 5.527, "dielectric_dependent_pbe0": 7.531, "dielectric_dependent_pbe0_with_vibrations": 7.19}, "cations": {"Al": {"anions_around": 4.318, "median_bond_angstrom": 1.791}, "Sr": {"anions_around": 6.6, "median_bond_angstrom": 2.619}}, "largest_force_left_ev_angstrom": 0.052, "structure_from_learned_potential": {"lattice_angstrom": [[11.429, 0.0, 0.0], [0.0, 11.429, 0.0], [0.0, 0.0, 11.429]], "sites_fractional": [["O", 0.3909, 0.0233, 0.5777], ["Al", 0.2594, 0.1503, 0.2409], ["O", 0.7744, 0.3938, 0.0318], ["O", 0.7824, 0.1267, 0.7444], ["Al", 0.9732, 0.7298, 0.0615], ["O", 0.2281, 0.8679, 0.7218], ["Al", 0.5227, 0.793, 0.8571], ["Sr", 0.0203, 0.3537, 0.3155], ["O", 0.8152, 0.479, 0.2472], ["Al", 0.1357, 0.2042, 0.589], ["O", 0.9552, 0.5788, 0.0617], ["O", 0.7836, 0.9788, 0.2238], ["O", 0.5975, 0.7826, 0.5763], ["Sr", 0.5877, 0.2375, 0.649], ["O", 0.5156, 0.0344, 0.1866], ["O", 0.1157, 0.2005, 0.2206], ["O", 0.8987, 0.2213, 0.1437], ["O", 0.5673, 0.1066, 0.8257], ["Al", 0.3114, 0.3392, 0.7115], ["Al", 0.8535, 0.5372, 0.6603], ["O", 0.3219, 0.4669, 0.9861], ["O", 0.4672, 0.4771, 0.5412], ["O", 0.6293, 0.0264, 0.5823], ["O", 0.2937, 0.0811, 0.8006], ["O", 0.6729, 0.1579, 0.0402], ["Al", 0.1088, 0.4329, 0.6435], ["Al", 0.6831, 0.5861, 0.8931], ["O", 0.8487, 0.696, 0.6079], ["Al", 0.5307, 0.1855, 0.1263], ["Al", 0.3675, 0.3741, 0.1124], ["O", 0.8699, 0.498, 0.4823], ["Al", 0.5139, 0.9207, 0.5811], ["O", 0.0048, 0.925, 0.7502], ["Al", 0.6231, 0.7783, 0.415], ["Al", 0.88, 0.8954, 0.8402], ["O", 0.3981, 0.007, 0.9726], ["O", 0.346, 0.6939, 0.6066], ["Al", 0.2426, 0.0535, 0.9588], ["O", 0.0215, 0.1852, 0.6995], ["Al", 0.3121, 0.4058, 0.3359], ["O", 0.1448, 0.0493, 0.5748], ["O", 0.3262, 0.0534, 0.35], ["O", 0.9981, 0.0028, 0.1002], ["Al", 0.363, 0.1568, 0.4681], ["O", 0.4565, 0.405, 0.2775], ["Al", 0.2921, 0.7264, 0.7425], ["O", 0.6602, 0.3867, 0.4569], ["Al", 0.0627, 0.2385, 0.8388], ["O", 0.4808, 0.8993, 0.753], ["Al", 0.5927, 0.7099, 0.1125], ["Al", 0.1079, 0.8313, 0.8303], ["O", 0.2585, 0.4726, 0.6459], ["O", 0.8828, 0.0375, 0.5751], ["O", 0.5125, 0.8933, 0.4148], ["O", 0.7622, 0.8563, 0.4234], ["Al", 0.1286, 0.9171, 0.0957], ["Al", 0.8124, 0.376, 0.8751], ["O", 0.3889, 0.8487, 0.1977], ["O", 0.3701, 0.2175, 0.154], ["O", 0.4008, 0.6967, 0.8595], ["O", 0.6575, 0.621, 0.414], ["O", 0.7697, 0.8711, 0.7334], ["Al", 0.7926, 0.8258, 0.2622], ["Al", 0.5598, 0.3211, 0.3517], ["O", 0.5041, 0.3194, 0.0385], ["O", 0.7065, 0.6227, 0.0452], ["O", 0.2914, 0.2265, 0.6031], ["Al", 0.5397, 0.3527, 0.895], ["Sr", 0.717, 0.0787, 0.3855], ["O", 0.8204, 0.3473, 0.6596], ["Al", 0.8486, 0.9652, 0.0882], ["Al", 0.4605, 0.9274, 0.0859], ["Al", 0.4411, 0.0319, 0.8271], ["O", 0.0818, 0.334, 0.5296], ["O", 0.6896, 0.5599, 0.6456], ["O", 0.8096, 0.9976, 0.9388], ["O", 0.5555, 0.8301, 0.0082], ["Sr", 0.2811, 0.6565, 0.2189], ["O", 0.1661, 0.6868, 0.8233], ["O", 0.5086, 0.2065, 0.4428], ["Al", 0.8006, 0.5731, 0.3642], ["Al", 0.7567, 0.0001, 0.6561], ["O", 0.8549, 0.8085, 0.1176], ["Al", 0.7045, 0.1302, 0.8874], ["Al", 0.7557, 0.265, 0.1205], ["O", 0.0022, 0.5182, 0.6979], ["O", 0.8558, 0.2286, 0.4728], ["O", 0.6806, 0.2969, 0.8519], ["Al", 0.3394, 0.5582, 0.5445], ["O", 0.2773, 0.2603, 0.3771], ["O", 0.1678, 0.9176, 0.9453], ["O", 0.106, 0.7711, 0.1316], ["O", 0.6417, 0.2516, 0.2356], ["O", 0.2455, 0.4314, 0.199], ["O", 0.5515, 0.5076, 0.8969], ["O", 0.6445, 0.7682, 0.2459], ["O", 0.9519, 0.323, 0.8917], ["Al", 0.8898, 0.7738, 0.4787], ["Al", 0.0162, 0.9594, 0.5973], ["Al", 0.6063, 0.5237, 0.5234], ["Al", 0.818, 0.5237, 0.1018], ["O", 0.9671, 0.7913, 0.9166], ["O", 0.4423, 0.3228, 0.7804], ["O", 0.2751, 0.5377, 0.4068], ["O", 0.1193, 0.163, 0.962], ["O", 0.8079, 0.524, 0.83], ["O", 0.463, 0.6303, 0.0971], ["O", 0.8787, 0.7025, 0.3367], ["Al", 0.0321, 0.1554, 0.1033], ["Al", 0.4237, 0.5754, 0.9589], ["O", 0.6465, 0.7131, 0.8173], ["O", 0.0148, 0.8492, 0.4981], ["Al", 0.265, 0.0032, 0.6649], ["Al", 0.8803, 0.194, 0.6344], ["Al", 0.7067, 0.7273, 0.6709], ["Al", 0.804, 0.3642, 0.507], ["Sr", 0.0985, 0.511, 0.9107], ["Al", 0.4316, 0.9553, 0.3006], ["O", 0.1664, 0.3364, 0.7753], ["O", 0.2295, 0.0307, 0.1246]]}, "structure_after_r2scan": {"lattice_angstrom": [[11.403, 0.169, -0.177], [0.169, 11.764, 0.14], [-0.177, 0.14, 11.132]], "sites_fractional": [["O", 0.3898, 0.0264, 0.5774], ["Al", 0.2588, 0.1544, 0.2336], ["O", 0.7764, 0.395, 0.0313], ["O", 0.7799, 0.1219, 0.745], ["Al", 0.9777, 0.7284, 0.0703], ["O", 0.2274, 0.8672, 0.7189], ["Al", 0.5237, 0.7921, 0.8552], ["Sr", 0.0314, 0.3619, 0.299], ["O", 0.8245, 0.4836, 0.2544], ["Al", 0.1317, 0.202, 0.5871], ["O", 0.9601, 0.5808, 0.0691], ["O", 0.7839, 0.9733, 0.2269], ["O", 0.5953, 0.7857, 0.5798], ["Sr", 0.588, 0.2346, 0.6472], ["O", 0.5167, 0.0356, 0.1897], ["O", 0.1132, 0.2012, 0.2154], ["O", 0.8929, 0.2123, 0.141], ["O", 0.5664, 0.1045, 0.8228], ["Al", 0.3092, 0.3345, 0.7087], ["Al", 0.856, 0.5468, 0.6631], ["O", 0.3283, 0.4724, 0.979], ["O", 0.4657, 0.4861, 0.5409], ["O", 0.6278, 0.0266, 0.5773], ["O", 0.2896, 0.0757, 0.7972], ["O", 0.6697, 0.1568, 0.0426], ["Al", 0.1043, 0.4269, 0.6389], ["Al", 0.6864, 0.5813, 0.8911], ["O", 0.8517, 0.6985, 0.6182], ["Al", 0.5291, 0.1846, 0.1252], ["Al", 0.3681, 0.3741, 0.1071], ["O", 0.8625, 0.4991, 0.4977], ["Al", 0.5151, 0.9251, 0.5804], ["O", 0.0046, 0.9271, 0.7538], ["Al", 0.6214, 0.7809, 0.4164], ["Al", 0.8819, 0.8956, 0.8446], ["O", 0.4016, 0.0088, 0.9737], ["O", 0.3278, 0.6865, 0.5993], ["Al", 0.2435, 0.0485, 0.9595], ["O", 0.0214, 0.1825, 0.7001], ["Al", 0.3067, 0.4059, 0.3273], ["O", 0.1397, 0.051, 0.5699], ["O", 0.3271, 0.0618, 0.3496], ["O", 0.0011, 0.0, 0.1065], ["Al", 0.3622, 0.1626, 0.4665], ["O", 0.4505, 0.4049, 0.2679], ["Al", 0.2871, 0.7254, 0.7381], ["O", 0.6562, 0.3942, 0.46], ["Al", 0.0643, 0.2388, 0.8396], ["O", 0.4828, 0.9024, 0.7528], ["Al", 0.5984, 0.708, 0.1111], ["Al", 0.111, 0.8317, 0.835], ["O", 0.2531, 0.464, 0.6379], ["O", 0.8803, 0.0376, 0.5732], ["O", 0.5088, 0.894, 0.4149], ["O", 0.7607, 0.8533, 0.4289], ["Al", 0.1343, 0.9165, 0.103], ["Al", 0.8155, 0.3704, 0.8568], ["O", 0.3908, 0.8534, 0.1962], ["O", 0.368, 0.2184, 0.145], ["O", 0.4058, 0.6973, 0.8523], ["O", 0.6552, 0.6253, 0.4143], ["O", 0.7705, 0.8716, 0.735], ["Al", 0.7922, 0.8248, 0.2663], ["Al", 0.5595, 0.3261, 0.3508], ["O", 0.5063, 0.3204, 0.038], ["O", 0.7107, 0.6201, 0.0463], ["O", 0.2875, 0.2247, 0.601], ["Al", 0.5429, 0.3556, 0.8931], ["Sr", 0.7175, 0.0808, 0.3806], ["O", 0.8207, 0.3405, 0.6761], ["Al", 0.8532, 0.9621, 0.0938], ["Al", 0.4704, 0.9272, 0.0875], ["Al", 0.4417, 0.0322, 0.8246], ["O", 0.0731, 0.3308, 0.5252], ["O", 0.6903, 0.568, 0.6492], ["O", 0.8097, 0.996, 0.9416], ["O", 0.5587, 0.8291, 0.0081], ["Sr", 0.2894, 0.6603, 0.2135], ["O", 0.1677, 0.6896, 0.8274], ["O", 0.5057, 0.215, 0.4421], ["Al", 0.8005, 0.5763, 0.3696], ["Al", 0.7564, 0.9993, 0.6551], ["O", 0.8595, 0.8085, 0.1228], ["Al", 0.703, 0.1274, 0.8896], ["Al", 0.7515, 0.2659, 0.1163], ["O", 0.005, 0.515, 0.6997], ["O", 0.8381, 0.2307, 0.4828], ["O", 0.6814, 0.293, 0.853], ["Al", 0.3302, 0.5546, 0.5404], ["O", 0.2752, 0.2652, 0.3704], ["O", 0.1738, 0.915, 0.9499], ["O", 0.111, 0.7734, 0.1397], ["O", 0.6411, 0.2537, 0.2373], ["O", 0.2367, 0.4268, 0.1849], ["O", 0.556, 0.5059, 0.8917], ["O", 0.6456, 0.7711, 0.245], ["O", 0.9559, 0.3214, 0.8965], ["Al", 0.8919, 0.7743, 0.4868], ["Al", 0.0159, 0.9611, 0.597], ["Al", 0.6039, 0.5292, 0.5256], ["Al", 0.8241, 0.5199, 0.1018], ["O", 0.9725, 0.7918, 0.9219], ["O", 0.4439, 0.3225, 0.7773], ["O", 0.2679, 0.5331, 0.3967], ["O", 0.1177, 0.1538, 0.961], ["O", 0.8141, 0.5214, 0.8319], ["O", 0.4704, 0.6317, 0.0931], ["O", 0.8794, 0.7007, 0.3466], ["Al", 0.0274, 0.1495, 0.1012], ["Al", 0.4294, 0.5757, 0.9535], ["O", 0.6501, 0.713, 0.8223], ["O", 0.0148, 0.849, 0.5043], ["Al", 0.2636, 0.9995, 0.6608], ["Al", 0.8763, 0.1878, 0.6381], ["Al", 0.7083, 0.7309, 0.6758], ["Al", 0.8012, 0.3669, 0.5179], ["Sr", 0.0993, 0.512, 0.9112], ["Al", 0.4254, 0.96, 0.2993], ["O", 0.1662, 0.3314, 0.7739], ["O", 0.231, 0.0302, 0.1283]]}, "run_times": ["r²SCAN and HSE06 on the channel's crystal in our DFT code (8 atoms): 8 s on 16 vCPUs (Intel Xeon).", "melt and quench of the insulator on the channel with PET-MAD, 10 runs (295 atoms): 762 to 1,930 s each on 16 vCPUs (AMD EPYC, Intel Xeon).", "r²SCAN relaxation of the stack in our DFT code, 10 runs (391 atoms): 172 to 510 s each on 16 vCPUs (AMD EPYC, Intel Xeon).", "melt, quench and vibrations of the glass with PET-MAD, on its energy's gradient, 6 runs (120 atoms): 3,683 to 3,813 s each on 4 vCPUs (AMD EPYC).", "r²SCAN relaxation of the glass in our DFT code, 6 runs (120 atoms): 91 to 469 s each on 16 vCPUs (AMD EPYC, Intel Xeon).", "levels of the glass in our DFT code, once with HSE06 and twice with dielectric-dependent PBE0, 6 runs (120 atoms): 153 to 472 s each on 16 vCPUs (AMD EPYC, Intel Xeon)."]}